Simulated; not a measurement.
{"formula": "Tl2SeO4", "space_group": "Pnma", "property": "the elastic constants, and the bulk, shear and Young's moduli", "method": {"name": "small strains, starting from the crystal as relaxed in vdW-DF-cx", "program": "VASP 6.6.1", "run_in": "vdW-DF-cx", "as_run": ["VASP strained the relaxed crystal, in vdW-DF-cx."], "in_general": "The cell is strained slightly along each independent direction, its atoms are relaxed, and the elastic constants are read from the stresses, in the ground state's own method and magnetic order. The moduli are Hill's means for a dense polycrystal at 0 K. They say how a perfect crystal gives at first, and nothing of when it yields or breaks. Our DFT code, VASP or ABINIT gives the forces and stresses, and our own scripts fit the constants to them. Outside our DFT code they also relax the atoms, and they correct VASP's stress for its cutoff."}, "notes": ["VASP strained the relaxed crystal, in vdW-DF-cx."], "caution": "Some of these results are doubtful; see the notes after them.", "structure": {"cell": {"a": 7.952, "b": 5.921, "c": 10.995}, "sites": [["Tl", "4c", 0.0185, 0.25, 0.2098], ["Tl", "4c", 0.3316, 0.25, 0.913], ["Se", "4c", 0.2795, 0.25, 0.5717], ["O", "4c", 0.2291, 0.25, 0.423], ["O", "4c", 0.4875, 0.25, 0.5922], ["O", "8d", 0.1947, 0.017, 0.6333]], "relaxed_in": "vdW-DF-cx", "starting_structure": "a measured one from the Crystallography Open Database"}, "values": {"bulk_modulus_in_GPa": null, "shear_modulus_in_GPa": null, "Young's_modulus_in_GPa": null}, "notes_on_the_results": {"notes": ["Stiffness: a strain of about 1% moves atoms by up to 0.24 Å, too far for the stresses to be taken as linear in it, so there are no reliable elastic constants. The crystal is very soft along that motion, or unstable. Atoms of the site O2 move furthest, one of them roughly along [101], under the strain ε₂ = −1%, ε₅ = +1.5% (x along a and y in the plane of a and b).", "A linear fit to the stresses all the same gives, in GPa, C₁₁ = 44.8, C₁₂ = 27.4, C₁₃ = 12.9, C₂₂ = 35.7, C₂₃ = 28.7, C₃₃ = 25.1, C₄₄ = 6.7, C₅₅ = 9.5, C₆₆ = 9.5 (atoms relaxed under strains of about 1%, x along a and y in the plane of a and b). By those the crystal would be mechanically unstable. These numbers may be far off, and don't count as results."]}, "run_times": {"this_calculation": ["The learned potential PET-OMat, finite-difference Hessian to precondition DFT's relaxation, 6 runs (28 atoms): 16 to 18 s each on 4 vCPUs (AMD EPYC), summing to 1.7 min.", "VASP, vdW-DF-cx relaxation in a fixed cell for the elastic constants, 6 runs (28 atoms, 36 k-points): from 8.8 min (4 steps) to 74 min (16 steps) on 32 vCPUs, summing to 3.1 h.", "Together these used 100 vCPU-hours."]}}